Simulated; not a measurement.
{"formula": "RbK2YI6", "space_group": "R3", "property": "Bader charges", "method": {"name": "r²SCAN+rVV10, with Bader's analysis of the density", "program": "our DFT code", "known_error": "In our tests on over 100 crystals, our DFT code's and VASP's mean charges of an element differed by 0.01 e in the median, and by about 0.3 e at most, in perchlorates, where our DFT code's match a calculation with all the electrons."}, "notes": ["A Bader charge is not an oxidation state: in a salt it's usually smaller, and in an alloy it also counts how the atoms share the space.", "Our own script averages the atoms' charges, and gives any maximum of the density on a bond between two like atoms of a non-metal or metalloid to those atoms.", "The values leave out spin–orbit coupling.", "The remaining notes are on the crystal's structure and ground state.", "The gap of a halide in r²SCAN+rVV10 is typically 25 to 35% too narrow, by our tests.", "With spin–orbit coupling a gap in r²SCAN+rVV10 is usually too narrow, so it needn't be nearer the real one than the gap without."], "values": {"mean_charges_e": {"Rb": 0.83, "K": 0.84, "Y": 2.0, "I": -0.75}, "mean_basin_volumes_Å3": {"Rb": 29.8, "K": 23.3, "Y": 16.0, "I": 58.5}}, "structure": {"cell": {"a": 8.624, "c": 22.074}, "sites": [["Rb", "3a", 0, 0, 0], ["K", "3a", 0, 0, 0.1985], ["K", "3a", 0, 0, 0.7155], ["Y", "3a", 0, 0, 0.512], ["I", "9b", -0.0019, 0.7198, 0.5959], ["I", "9b", 0.0592, 0.3586, 0.1021]], "relaxed_in": "r²SCAN+rVV10", "starting_structure": "a calculated one from the Alexandria database"}, "ground_state": {"method": "r²SCAN+rVV10", "program": "our DFT code", "energy_above_hull_meV_per_atom": 40, "magnetic_order": "none"}, "notes_on_the_results": {"notes": ["The basins leave out 6% of the cell, where the density is under 0.001 electrons per bohr³."]}, "run_times": {"this_property": ["Our DFT code, r²SCAN+rVV10 single point with Bader charges (10 atoms, 98 k-points): 57 s on 4 vCPUs (Intel Xeon)."]}}